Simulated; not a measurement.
{"formula": "Ni6CuZn3", "space_group": "P2_1/m", "property": "orbital make-up of the electronic states", "method": {"name": "r²SCAN, with Löwdin's projections of the states", "program": "our DFT code", "known_error": "In our tests on 61 crystals, our DFT code and VASP agreed within 0.05 eV on a centre and 1 point on a share nine times in ten, but another choice of orbitals often changes a share by 10 to 60% of itself, and typically moves a centre by 0.1 eV, or by 0.3 for an early metal's d and 0.7 for a metal's p."}, "notes": ["Our DFT code projects the states on free atoms' orbitals, made orthogonal by Löwdin's method, and our own script averages over energy, so counts and shares are approximate.", "A shell's centre is the mean energy of the middle 80% of its filled states, over all its element's atoms, and its marks are the means around their 10% and 90% points. Its count includes its share of the bonds, so a formally empty shell has one too.", "In our tests against measurement (in arXiv:1505.05245 and arXiv:2007.11150), r²SCAN put the d states of Zn and Cd 1.6 to 3.2 eV too high.", "Energies are from the Fermi level, and states are counted down to −12 eV, or −17 for Zn 3d. A shell may have gaps between its marks, so its centre is a mean and needn't be a level. Weight in a distant band can pull a mark far out, and the centre too.", "Densities of states are of both spins, and are converged to about 5%, except beside narrow peaks and in dips. Those at the Fermi level are averaged over about 0.1 eV, so beside a steep edge they take in its tail.", "The rest of the states lies in shells that aren't named, such as most elements' outer s, or in no orbital, as between the atoms. Most metals' empty p shells aren't projected on, so their neighbours' counts and shares take in part of that weight.", "The remaining notes are on the crystal's structure and ground state.", "r²SCAN can give a metal moments that are too large, or that the real one lacks, and can choose the wrong order."], "caution": "The crystal's structure or ground state is in some doubt; see the notes after the results.", "structure": {"cell": {"a": 6.706, "b": 4.085, "c": 8.835, "beta": 111.91}, "sites": [["Ni", "2e", 0.0059, 0.25, 0.1761], ["Ni", "2e", 0.0085, 0.25, 0.6706], ["Ni", "2e", 0.2071, 0.25, 0.9665], ["Ni", "2e", 0.4029, 0.25, 0.7719], ["Ni", "2e", 0.6107, 0.25, 0.5729], ["Ni", "2e", 0.8089, 0.25, 0.3684], ["Cu", "2e", 0.6062, 0.25, 0.0698], ["Zn", "2e", 0.2063, 0.25, 0.4754], ["Zn", "2e", 0.4148, 0.25, 0.2726], ["Zn", "2e", 0.8156, 0.25, 0.8766]], "relaxed_in": "r²SCAN", "starting_structure": "a calculated one from the Alexandria database"}, "values": {"filled_shells": {"Ni 3d": {"electrons_per_atom": 9.0, "centre_eV": -1.77, "lower_mark_eV": -3.6, "upper_mark_eV": -0.6}, "Cu 3d": {"electrons_per_atom": 9.8, "centre_eV": -3.04, "lower_mark_eV": -4.3, "upper_mark_eV": -1.3}, "Zn 3d": {"electrons_per_atom": 10.0, "centre_eV": -7.37, "lower_mark_eV": -7.8, "upper_mark_eV": -6.7}}, "states_at_the_fermi_level_per_eV_per_atom": 0.63, "mean_states_per_eV_per_atom_in_ranges_from_the_fermi_level": {"−1.5 to 0 eV": 1.81, "−0.3 to 0 eV": 0.69, "0 to 0.3 eV": 0.63, "0 to 1.5 eV": 0.41}, "shares_at_the_fermi_level_percent": {"Ni 3d": 79, "Cu 3d": 3, "the rest": 18}, "states_at_the_fermi_level_per_eV_per_atom_of_its_element": {"Ni 3d": 0.83, "Cu 3d": 0.18, "Zn 3d": 0.01}}, "ground_state": {"method": "r²SCAN", "program": "our DFT code", "energy_above_hull_meV_per_atom": 42, "magnetic_order": "antiferromagnetic", "kind_of_order_is_decided_in_this_method": false}, "notes_on_the_results": {"notes": ["Within 1.5 eV of the Fermi level the density of states, per eV and atom and averaged over about 0.1 eV, is highest (2.79) at −0.75 eV. Within 1.5 eV of the Fermi level it is lowest (0.28) at the upper end of that range.", "The remaining notes are on the crystal's structure and ground state.", "The magnetic order is undecided, since the lowest states are too close to rank with confidence."]}, "run_times": {"this_property": ["Our DFT code, r²SCAN single point with density of states (40 atoms, 162 k-points, 640-point k-mesh for the density of states, spin-polarised): 16 min on 16 vCPUs (Intel Xeon)."]}}